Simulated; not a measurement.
{"material": "P4/nmm ZrS(001) on Pnma TiSi(210)", "family": "joints between two conductors", "design": {"substrate": "TiSi", "film": "ZrS", "fit": 1}, "method": "One abrupt interface between two stoichiometric slabs in vacuum, at 0 K, with the film strained to the substrate. Indices are on the axes of each space group's standard setting. Each crystal was relaxed beforehand in r²SCAN+rVV10 in VASP. The learned potential PET-MAD ranked its faces and endings, and with D3 chose the arrangement, and but for magnetic metals and some other magnets set the film's thinning and inner displacements and each slab's far face, which DFT holds as they are. r²SCAN+rVV10 in our DFT code (PAW, 480 eV, dipole correction) relaxed up to 6 Å on each side of the interface, and the same atoms of each slab alone, for up to three pairs of endings. The values are those of the pair with the highest work of separation less the cost of its two cuts, which is the potential's less what the bare slabs gain in DFT.", "check_against_measurements": {"summary": "The works were compared with published values for 30 pairs. The 6 pairs of solid elements, whose values rest on estimated surface energies, were 0.27 J/m² off (root mean square), but the 24 of a metal on a carbide, nitride or boride, mostly measured as liquid drops and then raised by 28% (the median by which the solid metals' calculated surface energies exceed their liquids' measured surface tensions), were 1.3 J/m² too high on average, and their differences hardly beat predicting none (1.15 against 1.26 J/m²). The work functions of 41 faces, nearly all of elements, were 0.31 eV off, and 0.11 eV too low on average. Works between other compounds, and the distance, are unchecked. About a fifth of the library was added after this comparison: most of its magnets, ordered alloys and semimetals, every crystal of over 24 atoms, and those with Pr, Nd or a noble gas.", "properties": {"work of separation": {"bar": "missed, with an error in a change of 1.18 J/m², against a bar of 0.45 and 1.44 for predicting no change", "least_change_taken_as_resolved": "1.45 J/m²"}, "contact potential": {"bar": "missed, with an error in a change of 0.41 eV, against a bar of 0.30 and 0.82 for predicting no change", "least_change_taken_as_resolved": "0.45 eV"}}}, "warnings": ["Nothing tests how far the two crystals would react in time, or whether this interface could be grown. Other faces, endings or oxygen contents can give very different values."], "substrate": {"formula": "TiSi", "space_group": "Pnma", "lattice_lengths_A": [6.5, 3.627, 4.988], "face": "(210)", "cells_in_the_ending": 1, "outer_planes_before_relaxing": "Ti₂Si₂, Ti₂Si₂ at 0.7 Å, Ti₂Si₂ at 2.5 Å", "on_the_relaxed_bare_face": "each element's outermost atom lies at a depth of 0.0 Å for Si and 0.4 Å for Ti", "bare_work_function_eV": 4.48}, "film": {"formula": "ZrS", "space_group": "P4/nmm", "lattice_lengths_A": [3.592, 3.592, 5.526], "face": "(001)", "cells_in_the_ending": 1, "outer_planes_before_relaxing": "S, Zr at 0.6 Å, Zr at 2.7 Å", "on_the_relaxed_bare_face": "each element's outermost atom lies at a depth of 0.0 Å for S and 0.8 Å for Zr", "note": "The lattice lengths are the unstrained crystal's, and the bare levels the strained film's.", "bare_work_function_eV": 3.3}, "fit": "4 cells of ZrS(001) on 1 of TiSi(210), with [110] along [001], in 48.6 Å² and 88 atoms; the film is strained by −1.8% and −4.1% in the plane and +4.2% along its normal", "values": {"work_of_separation_J_per_m2": 1.15, "shortest_distance_across_A": 2.48, "contact_potential_eV": -1.18}, "standard_errors": {}, "definitions": {"work_of_separation_J_per_m2": "The energy to part the interface into two relaxed slabs, with the film still strained.", "shortest_distance_across_A": "The shortest distance between an atom of the substrate and one of the film.", "contact_potential_eV": "The film's work function less the substrate's, on the bare faces that join."}, "search": ["the learned potential PET-MAD, with D3's dispersion, relaxed 32 placings, and has a work of separation of 1.25 J/m² for this one", "TiSi ends, before relaxing and in one cell of its face, in Ti₂Si₂, Ti₂Si₂ at 0.7 Å, Ti₂Si₂ at 2.5 Å", "ZrS ends, before relaxing and in one cell of its face, in S, Zr at 0.6 Å, Zr at 2.7 Å"], "other_endings": [], "bonding": "shortest distance across 2.48 Å (S–Ti, the film's atom first); contacts within 1.17 times their covalent radii and 0.7 Å of both atoms' shortest: S–Ti 8.2 per nm² at 2.48–2.95 Å, Zr–Si 4.1 per nm² at 2.76 Å", "structure": {"cell_A": [[4.988, 0.0, 0.0], [0.0, 9.74, 0.0], [0.0, 0.0, 40.96]], "symbols": "Si Si Ti Ti Ti Ti Si Si Si Si Ti Ti Ti Ti Si Si Si Si Ti Ti Ti Ti Si Si Si Si Ti Ti Ti Ti Si Si Si Si Ti Ti Ti Ti Si Si S Zr Zr S S Zr Zr S S Zr Zr S S Zr Zr S S Zr Zr S S Zr Zr S S Zr Zr S S Zr Zr S S Zr Zr S S Zr Zr S S Zr Zr S S Zr Zr S", "substrate_atoms": 40, "positions_from_the_learned_potential_A": [[1.76, 6.54, 6.57], [0.74, 1.67, 6.57], [0.61, 8.9, 7.01], [1.88, 4.03, 7.01], [4.34, 6.01, 7.43], [3.14, 1.14, 7.43], [3.16, 8.3, 7.29], [4.32, 3.43, 7.29], [1.83, 9.21, 9.15], [0.66, 4.34, 9.16], [0.65, 1.78, 9.24], [1.84, 6.65, 9.24], [4.37, 8.62, 9.75], [3.11, 3.75, 9.75], [3.24, 1.2, 9.93], [4.24, 6.07, 9.93], [1.77, 2.12, 11.55], [0.72, 6.99, 11.55], [0.64, 4.42, 11.69], [1.85, 9.29, 11.69], [4.35, 1.55, 12.19], [3.13, 6.42, 12.19], [3.21, 3.86, 12.3], [4.27, 8.72, 12.3], [1.77, 4.77, 13.97], [0.73, 9.64, 13.97], [0.62, 7.09, 14.12], [1.88, 2.22, 14.12], [4.35, 4.2, 14.55], [3.14, 9.07, 14.55], [3.16, 6.51, 14.74], [4.33, 1.64, 14.74], [1.75, 7.44, 16.51], [0.74, 2.57, 16.51], [0.67, 0.03, 16.53], [1.82, 4.9, 16.53], [4.3, 6.88, 16.94], [3.18, 2.01, 16.94], [3.23, 9.24, 17.04], [4.25, 4.36, 17.04], [3.75, 9.35, 34.39], [3.75, 6.91, 33.59], [3.75, 9.35, 31.68], [3.75, 6.91, 30.88], [3.75, 9.35, 28.49], [3.75, 6.92, 27.74], [3.75, 9.35, 25.73], [3.75, 6.92, 24.99], [3.74, 9.35, 22.66], [3.77, 6.91, 21.92], [3.73, 9.33, 19.83], [3.81, 6.9, 19.3], [3.75, 4.48, 34.39], [3.75, 2.04, 33.59], [3.75, 4.48, 31.68], [3.75, 2.04, 30.88], [3.75, 4.48, 28.49], [3.75, 2.05, 27.74], [3.75, 4.48, 25.73], [3.75, 2.05, 24.99], [3.76, 4.48, 22.65], [3.73, 2.04, 21.92], [3.77, 4.46, 19.83], [3.7, 2.03, 19.29], [1.25, 2.04, 34.39], [1.25, 9.35, 33.59], [1.26, 2.04, 31.68], [1.26, 9.35, 30.88], [1.26, 2.05, 28.49], [1.26, 9.35, 27.74], [1.26, 2.05, 25.73], [1.26, 9.35, 24.99], [1.25, 2.04, 22.64], [1.24, 9.35, 21.88], [1.22, 2.02, 19.9], [1.23, 9.34, 19.18], [1.25, 6.91, 34.39], [1.25, 4.48, 33.59], [1.26, 6.91, 31.68], [1.26, 4.48, 30.88], [1.26, 6.92, 28.49], [1.26, 4.48, 27.74], [1.26, 6.92, 25.73], [1.26, 4.48, 24.99], [1.27, 6.92, 22.64], [1.27, 4.48, 21.89], [1.3, 6.9, 19.89], [1.29, 4.47, 19.18]], "relaxed_positions_A": [[1.76, 6.54, 6.57], [0.74, 1.67, 6.57], [0.61, 8.9, 7.01], [1.88, 4.03, 7.01], [4.34, 6.01, 7.43], [3.14, 1.14, 7.43], [3.16, 8.3, 7.29], [4.32, 3.43, 7.29], [1.83, 9.21, 9.15], [0.66, 4.34, 9.16], [0.65, 1.78, 9.24], [1.84, 6.65, 9.24], [4.37, 8.62, 9.75], [3.11, 3.75, 9.75], [3.24, 1.2, 9.93], [4.24, 6.07, 9.93], [1.77, 2.12, 11.55], [0.72, 6.99, 11.55], [0.64, 4.42, 11.69], [1.85, 9.29, 11.69], [4.35, 1.55, 12.19], [3.13, 6.42, 12.19], [3.21, 3.86, 12.32], [4.27, 8.73, 12.32], [1.77, 4.81, 13.96], [0.73, 9.68, 13.96], [0.61, 7.12, 14.14], [1.88, 2.25, 14.14], [4.35, 4.25, 14.58], [3.14, 9.12, 14.58], [3.16, 6.56, 14.76], [4.33, 1.69, 14.76], [1.75, 7.46, 16.55], [0.74, 2.59, 16.55], [0.67, 0.06, 16.49], [1.82, 4.93, 16.49], [4.31, 6.9, 17.0], [3.17, 2.03, 17.0], [3.23, 9.25, 17.11], [4.25, 4.38, 17.11], [3.74, 9.31, 34.42], [3.74, 6.88, 33.63], [3.74, 9.31, 31.72], [3.74, 6.87, 30.91], [3.74, 9.31, 28.52], [3.74, 6.88, 27.78], [3.74, 9.32, 25.77], [3.74, 6.88, 25.03], [3.71, 9.3, 22.82], [3.77, 6.86, 22.05], [3.67, 9.3, 19.84], [3.84, 6.86, 19.44], [3.74, 4.44, 34.42], [3.74, 2.01, 33.63], [3.74, 4.44, 31.72], [3.74, 2.0, 30.91], [3.74, 4.44, 28.52], [3.74, 2.01, 27.78], [3.74, 4.45, 25.77], [3.74, 2.01, 25.03], [3.78, 4.43, 22.82], [3.72, 1.99, 22.05], [3.82, 4.43, 19.84], [3.65, 2.0, 19.43], [1.25, 2.0, 34.42], [1.25, 9.31, 33.63], [1.25, 2.0, 31.72], [1.25, 9.31, 30.91], [1.25, 2.01, 28.52], [1.25, 9.31, 27.78], [1.25, 2.01, 25.77], [1.25, 9.32, 25.03], [1.23, 2.0, 22.74], [1.2, 9.3, 22.04], [1.16, 1.98, 20.03], [1.17, 9.29, 19.36], [1.25, 6.87, 34.42], [1.25, 4.44, 33.63], [1.25, 6.88, 31.72], [1.25, 4.44, 30.91], [1.25, 6.88, 28.52], [1.25, 4.44, 27.78], [1.25, 6.88, 25.77], [1.25, 4.45, 25.03], [1.27, 6.87, 22.74], [1.3, 4.43, 22.04], [1.34, 6.85, 20.02], [1.33, 4.42, 19.35]], "largest_force_eV_per_A": 0.078}, "run_times": ["structure search with the learned potential PET-MAD and D3 (88 atoms): 103 s on 16 vCPUs (AMD EPYC).", "r²SCAN+rVV10 relaxation of a slab in our DFT code, 3 runs (40 to 88 atoms): 70 to 349 s each on 16 vCPUs (Intel Xeon).", "r²SCAN+rVV10 single point of a slab in our DFT code, 3 runs (40 to 88 atoms): 31 to 161 s each on 16 vCPUs (Intel Xeon)."]}